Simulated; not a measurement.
{"formula": "Y2FeIr3P4", "space_group": "P-4m2", "property": "electric field gradients and quadrupole couplings", "method": {"name": "r²SCAN", "program": "dft", "known_error": "These runs use the DFT code's usual PAW data, as the ground state did."}, "notes": ["The gradients are for atoms at rest. Vzz is the tensor's principal value of largest size. A coupling is the size of eQVzz/h, for the isotope's tabulated quadrupole moment Q (Stone, IAEA, INDC(NDS)-0833, 2021). A site's number counts its element's sites in the structure's order.", "Spin–orbit coupling is left out, which can move the gradients at and beside Ir. In our tests it moved some heavy elements' by next to nothing, and Bi's in Bi₂Se₃ by over half.", "The gradients are those of the magnetic state, whose order, uneven filling of the orbitals or slight distortion can give a site a gradient or an asymmetry that the structure's symmetry forbids. Where it makes a site's atoms differ, the largest is given. An NQR line leaves out the hyperfine field of that order, which would split it.", "The remaining notes are on the crystal's structure and ground state.", "r²SCAN puts the magnetic metals Cr, Fe and Co too low in energy beside many of their compounds, so one that has been made can seem unstable, most of all where that element is among its competing phases.", "r²SCAN can give a metal moments that are too large, or that the real one lacks, and can choose the wrong order."], "caution": "Some of these results are doubtful; see the notes after them.", "structure": {"cell": {"a": 4.145, "c": 9.298}, "sites": [["Y", "2g", 0, 0.5, 0.259], ["Fe", "1a", 0, 0, 0], ["Ir", "1b", 0.5, 0.5, 0], ["Ir", "2g", 0, 0.5, 0.6147], ["P", "1c", 0.5, 0.5, 0.5], ["P", "1d", 0, 0, 0.5], ["P", "2g", 0, 0.5, 0.8706]], "relaxed_in": "r²SCAN", "starting_structure": "a calculated one from the Alexandria database"}, "values": {"sites": {"Y": {"Vzz_1e21_V_per_m2": 1.15, "asymmetry": 0.67}, "Fe": {"Vzz_1e21_V_per_m2": 0.79, "asymmetry": 0.0}, "Ir1": {"Vzz_1e21_V_per_m2": -1.43, "asymmetry": 0.0, "Vzz_axis": "along c", "isotope": "191Ir", "quadrupole_coupling_size_MHz": 28.1, "highest_NQR_line_MHz": 14.1}, "Ir2": {"Vzz_1e21_V_per_m2": 5.38, "asymmetry": 0.76, "Vzz_axis": "at right angles to c", "isotope": "191Ir", "quadrupole_coupling_size_MHz": 106, "highest_NQR_line_MHz": 58.0}, "P1": {"Vzz_1e21_V_per_m2": -1.93, "asymmetry": 0.0}, "P2": {"Vzz_1e21_V_per_m2": -2.04, "asymmetry": 0.0}, "P3": {"Vzz_1e21_V_per_m2": 0.84, "asymmetry": 0.15}}}, "ground_state": {"method": "r²SCAN", "program": "dft", "energy_above_hull_meV_per_atom": 83, "magnetic_order": "antiferromagnetic"}, "notes_on_the_results": {"notes": ["At Ir1, a coarser mesh of k-points changes the gradient by 16%.", "At Ir2, a coarser mesh of k-points changes the gradient by 13%.", "By Löwdin's projections in the DFT code, Ir1's d orbitals hold 8.16 electrons, and dxy + dx²−y² − (dxz + dyz)/2 − dz² is −0.15, with z along the axis of Vzz; Ir2's d orbitals hold 8.06 electrons, and dxy + dx²−y² − (dxz + dyz)/2 − dz² is +0.07, with z along the axis of Vzz. These counts move charge from anions to cations, so they compare only between sites with like neighbours, and to about 0.03 electron. A positive imbalance makes Vzz more positive, but uneven p orbitals, which aren't counted, often outweigh it.", "The gradient at Ir1 and Ir2 is less sure than the known error says.", "At Y, Fe, P1, P2 and P3, a coarser mesh of k-points may change the gradient by up to a quarter, or by 0.04 × 10²¹ V/m² where it is small."]}, "run_times": {"this_property": ["r²SCAN single point with electric field gradients (20 atoms, 576 k-points, spin-polarised): 3.2 min on 16 vCPUs (Intel Xeon).", "r²SCAN single point with electric field gradients on a coarser k-mesh as a check (20 atoms, 288 k-points, spin-polarised): 2.8 min on 4 vCPUs (Intel Xeon).", "r²SCAN single point (20 atoms, 288 k-points, spin-polarised): 83 s on 16 vCPUs (AMD EPYC).", "Together these used 85 vCPU-minutes."]}}